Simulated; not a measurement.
{"formula": "Ba2MnTiSe6", "space_group": "P-3m1", "property": "magnetic ground state among collinear orders", "method": {"name": "r²SCAN+rVV10", "program": "dft", "known_error": "On metals of V to Ni other than oxides and halides in our tests, it told rightly whether a magnet has a net moment or is an antiferromagnet in 82 of 96, made strong magnets' net moments 14% too large on average, and gave moments to 13 of 22 that have no magnetic order. Its competing phases and elements may have used one too. Put on one zero, their energies agreed within 0.13 meV per atom in nine of ten, but about one magnetic run in fifty ended in another state."}, "notes": ["The moments are spins alone, and a site's is that within a sphere whose radius is about 0.4 of its atom's shortest bond.", "Plain r²SCAN's moments in the antiferromagnetic metals that we tested were about right where the measured ones are large, but 1 to 2 μB too high where those are about 2 μB or less. Plain r²SCAN also gives moments, small or large, to many metals that have no magnetic order."], "caution": "Some of these results are doubtful; see the notes after them.", "values": {"magnetic_order": "antiferromagnetic", "kind_of_order_is_decided_in_this_method": true, "net_moment_μB_per_formula_unit": 0.0, "site_moments_μB": {"Mn": [3.16, -3.16], "Se": [0.03, -0.03]}, "list_of_orders": [{"order": "the ground state's order (spins opposed in none of the Mn–Mn pairs at 6.00 Å and 2/3 at 7.00 Å)", "energy_meV_per_magnetic_atom": -16.9}, {"order": "spins opposed in all of the Mn–Mn pairs at 6.00 Å and 2/3 at 7.00 Å", "energy_meV_per_magnetic_atom": -7.5}, {"order": "parallel spins", "energy_meV_per_magnetic_atom": 0}, {"order": "spins opposed in all of the Mn–Mn pairs at 6.00 Å and none at 7.00 Å", "energy_meV_per_magnetic_atom": 7.5}]}, "structure": {"cell": {"a": 6.996, "c": 5.996}, "sites": [["Ba", "2d", "1/3", "2/3", 0.2339], ["Mn", "1a", 0, 0, 0], ["Ti", "1b", 0, 0, 0.5], ["Se", "6i", 0.1669, 0.8331, 0.758]], "relaxed_in": "r²SCAN+rVV10", "starting_structure": "a calculated one, made by putting other elements into a structure from the Materials Project or the Crystallography Open Database and relaxing it with the learned potential PET-OMat"}, "ground_state": {"method": "r²SCAN+rVV10", "program": "dft", "energy_above_hull_meV_per_atom": 33}, "notes_on_the_results": {"notes": ["By their coarse meshes of k-points, the list's energies can be several meV off.", "In a separate calculation of its elastic constants at 0 K, a strain lowered the structure's energy, so it came out mechanically unstable. These values are for it undistorted.", "Spins are parallel out to 6.00 Å, and opposed in 2/3 of the Mn–Mn pairs at 7.00 Å and in 2/3 at 9.21 Å. The spins form alternating (100) layers, 6.1 Å apart.", "This is the lowest state found from four collinear starts. The list's distances and energies, per Mn, are from rougher runs with fewer k-points, on the structure relaxed from parallel spins. With the full k-points, and relaxed only where that promised a gain, this state lies 15.2 meV per Mn below parallel spins. Relaxing this order promised next to no gain, so its structure is the one to which the parallel start relaxed.", "By our own fit to the orders' energies, the couplings compete. So a non-collinear order, which this search leaves out, is likely to be lower.", "The ground state's bands, in r²SCAN+rVV10, touch or overlap only slightly, and that functional can close a real gap."]}}